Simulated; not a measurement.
{"molecule": "SiF2(NH2)2", "what": "How diaminodifluorosilane ionises, takes up an electron and breaks into ions, in the gas", "formula": "H4F2N2Si", "ligands": {"NH2": "amido"}, "about": "Each species is calculated as one molecule in vacuum, in its lowest form found. Molecules are chosen to fill series, and some have never been made.", "series": ["The ions of MF2(NH2)2, in the gas", "The ions of Si(NH2)2X2, in the gas", "The ions of SiF2X2, in the gas", "The ions of SiFₙ(NH2)2, in the gas", "The ions of SiF₄₋ₙ(NH2)ₙ, in the gas", "The ions of SiF2(NH2)ₙ, in the gas", "Ions by the loss of F from MF2(NH2)2, in the gas", "Ions by the loss of X from Si(NH2)2X2, in the gas", "Ions by the loss of F from SiF2X2, in the gas", "Ions by the loss of F from SiF₄₋ₙ(NH2)ₙ, in the gas", "Ions by the loss of F from SiF2(NH2)ₙ, in the gas", "Ions by the loss of NH2 from MF2(NH2)2, in the gas", "Ions by the loss of NH2 from Si(NH2)2X2, in the gas", "Ions by the loss of X from SiF2X2, in the gas", "Ions by the loss of NH2 from SiFₙ(NH2)2, in the gas", "Ions by the loss of NH2 from SiF₄₋ₙ(NH2)ₙ, in the gas"], "method": {"program": "PySCF 2.15.1, with density fitting. Our own code converges most of its orbitals, by direct minimisation, moves the atoms, and does some of its sums in a faster order.", "structures": "Relaxed in ωB97X-D3(BJ) and def2-TZVP (def2-SVP on C and H past 12 atoms), with core potentials beyond Kr, and with diffuse s and p functions for an anion. Differences of its forces gave the harmonic vibrations. Hirshfeld's charges and spins rest on spherical, spin-restricted Hartree–Fock atoms in their ground configurations, with fractional fillings.", "search": "A neutral's shapes, conformers and spins were searched with the learned potential OrbMol-v2, and then with DFT. Each ion was relaxed in its likely spins, first in def2-SVP, from the neutral's structure, from forms that the potential proposed and, with up to 8 atoms, from stretched and bent ones. It's the lowest form that any start reached, even if its bonds changed. Other isomers weren't searched for, and may lie lower.", "energies": "Differences of single points on those structures, with all electrons and scalar relativity (X2C), in x2c-TZVPPall with diffuse s, p and d functions (on H, x2c-TZVPall with a diffuse s). Each electronic state is the lowest found in ωB97X-D3(BJ), and the other methods start from it. Open shells are unrestricted, and so is a singlet where that was found to lower it. The main method is ωB97M-V, whose VV10 term is added after convergence, and B2GP-PLYP is a double hybrid. Each species has the spin that is lowest in ωB97M-V, unless all three other functionals put another lower. PBE0, and r²SCAN more so, tend to spread a hole or an extra electron too widely, which makes such ions too stable. An anion counts only if it holds its electron, in ωB97M-V and at its own structure, since the energy of one that doesn't depends on the basis.", "CCSD(T)": "On BHandHLYP's determinant of the same state, in x2c-QZVPPall with diffuse s to f functions (on H, x2c-TZVPPall with diffuse s and p). The empty orbitals are cut to the natural ones with fillings over about 10⁻⁴, and MP2 adds the rest. The valence is correlated, with the outer core of groups 1 to 12 and the filled d shell of groups 13 and 14. It isn't extrapolated to a complete basis.", "shared_terms": "Every method's value includes the same spin–orbit shift, from two-component X2C with Boettger's screening, in a split-valence basis, with 30% exact and 70% non-collinear Slater exchange, whose spin part is scaled where a transition metal's spin would otherwise change. In tests that scaling itself lowered a state by up to 0.14 eV (2% of an ionisation energy), and which states had it isn't recorded. The shift can also miss much of a degenerate level's lowering, which matters most in small radicals of heavy metals. Adiabatic values and thresholds are for 0 K, with the same unscaled zero-point energies. Vertical ones have none. An affinity is positive where the anion lies below the neutral.", "neutrals_whose_search_was_refined_in_PBE0-D3(BJ)_in_dft": ["SiF2(NH2)", "NH2"]}, "checks_against_measurements": ["On 58 measured vertical ionisation energies of main-group molecules (all closed-shell, and mostly halides, hydrides and organics), ωB97M-V is off by a mean of 0.14 eV (1.3%), which passes the limit of 3% that was set beforehand, as do its trends. It had no case like this one, so this counts as unchecked.", "On 34 measured adiabatic ionisation energies of main-group molecules (mostly small hydrides, halides and alkyls, and none of Ga, In, Sn or Zn), ωB97M-V is off by a mean of 0.16 eV (1.6%), which passes the limit of 3% that was set beforehand, as do its trends. It had no case like this one, so this counts as unchecked.", "On 16 measured thresholds of dissociative ionisation (of halomethanes, three hydrides and three carbonyls), ωB97M-V is off by a mean of 0.25 eV (2.1%), which passes the limit of 3% that was set beforehand, as do its trends. It had no case like this one, so this counts as unchecked.", "Vertical affinities and the other thresholds have no check of their own."], "check_of_the_search": "120 of these molecules, of up to 25 atoms, were drawn at random and calculated again from other starts, with twice the search. Of 63 main-group ones, 59 kept their ionisation energies and adiabatic affinity within 0.05 eV (about 0.5% of an ionisation energy), and in 1 a value changed by over 0.2 eV or only one search found the ion. Of 57 with a transition metal, 54 kept their ionisation energies and adiabatic affinity within 0.05 eV (about 0.5% of an ionisation energy), and in none a value changed by over 0.2 eV or only one search found the ion.", "check_in_a_second_code": "Psi4 1.11 repeated ωB97M-V's single points for 56 small molecules drawn at random, from its own first guess and with no search for the electronic state. Of 99 adiabatic ionisation energies and affinities, 88 agree within 0.02 eV (about 0.2% of an ionisation energy, or 1% of an affinity), and 9 differ by over 0.1 eV. In 8 of those Psi4's total energies are the higher, as they would be if it stopped in a higher state. The median difference is 0.3 meV. ", "ionisation": {"vertical_ionisation_energy": {"eV": {"ωB97M-V": 10.76, "PBE0-D3(BJ)": 10.42, "r²SCAN-D4": 10.16, "B2GP-PLYP-D3(BJ)": 10.71, "CCSD(T)": 10.93}, "agreement": "They agree on its sign, and span 0.77 eV (7% of ωB97M-V's).", "of_which_eV": {"spin–orbit": 0.0}}, "adiabatic_ionisation_energy": {"eV": {"ωB97M-V": 9.74, "PBE0-D3(BJ)": 9.46, "r²SCAN-D4": 9.26, "B2GP-PLYP-D3(BJ)": 9.68, "CCSD(T)": 9.84}, "agreement": "They agree on its sign, and span 0.58 eV (6% of ωB97M-V's).", "of_which_eV": {"zero-point": -0.02, "spin–orbit": 0.0}}, "the_ion's_relaxation_from_the_neutral's_structure_in_ωB97M-V_eV": -1.0, "the_orbital_that_is_emptied_in_ωB97M-V": {"percent_on": {"N 2p": 94}, "rms_radius_Å": 1.7, "without_that_electron_it_is_a": "doublet"}}, "attachment": {"notes": ["At the neutral's structure, SiF2(NH2)2⁻ isn't bound in these calculations, so no vertical affinity is given.", "No form of SiF2(NH2)2⁻ was found that holds its electron and lies less than 1 eV above SiF2(NH2)2, in ωB97X-D3(BJ) and without zero-point energy."]}, "breaking": {"a_threshold_is": "The least energy that an electron has to bring, for two parts at rest in their lowest forms. An ion can appear later than that, since no barrier or rate of breaking is calculated, and attachment happens only at the molecule's resonances, which aren't calculated either. A negative threshold means that the step gives out energy. To break a bond into neutrals or an ion pair, an electron usually has to excite the molecule first, which can take several eV more than the energy given. Only the breaks that are listed were calculated, and another, such as one within a ligand or the loss of H2 or HX, may need less.", "breaks": [{"parts": [{"species": "SiF(NH2)2", "name": "diamidofluorosilicon", "spins": {"SiF(NH2)2": "doublet", "SiF(NH2)2⁺": "singlet", "SiF(NH2)2⁻": "singlet"}, "in_ωB97M-V_eV": {"adiabatic ionisation energy": 6.21, "adiabatic electron affinity": 1.24}}, {"species": "F", "name": "fluorine atom", "spins": {"F": "doublet", "F⁺": "triplet", "F⁻": "singlet"}, "in_ωB97M-V_eV": {"adiabatic ionisation energy": 17.43, "adiabatic electron affinity": 3.34}}], "thresholds": [{"bond dissociation energy at 0 K": "SiF2(NH2)2 → SiF(NH2)2 + F", "eV": {"ωB97M-V": 7.11, "PBE0-D3(BJ)": 6.8, "r²SCAN-D4": 6.89, "B2GP-PLYP-D3(BJ)": 7.01, "CCSD(T)": 7.12}, "agreement": "They agree on its sign, and span 0.32 eV (5% of ωB97M-V's).", "of_which_eV": {"zero-point": -0.12, "spin–orbit": 0.0}}, {"dissociative ionisation": "e⁻ + SiF2(NH2)2 → SiF(NH2)2⁺ + F + 2 e⁻", "eV": {"ωB97M-V": 13.32, "PBE0-D3(BJ)": 13.21, "r²SCAN-D4": 13.34, "B2GP-PLYP-D3(BJ)": 13.31, "CCSD(T)": 13.45}, "agreement": "They agree on its sign, and span 0.24 eV (2% of ωB97M-V's).", "of_which_eV": {"zero-point": -0.06, "spin–orbit": 0.0}, "dissociation_energy_of_SiF2(NH2)2⁺_into_these_in_ωB97M-V_eV": 3.58}, {"dissociative ionisation": "e⁻ + SiF2(NH2)2 → SiF(NH2)2 + F⁺ + 2 e⁻", "eV": {"ωB97M-V": 24.54, "PBE0-D3(BJ)": 24.23, "r²SCAN-D4": 24.41, "B2GP-PLYP-D3(BJ)": 24.38, "CCSD(T)": 24.45}, "agreement": "They agree on its sign, and span 0.31 eV (1% of ωB97M-V's).", "of_which_eV": {"zero-point": -0.12, "spin–orbit": 0.0}, "dissociation_energy_of_SiF2(NH2)2⁺_into_these_in_ωB97M-V_eV": 14.8}, {"dissociative attachment": "e⁻ + SiF2(NH2)2 → SiF(NH2)2⁻ + F", "eV": {"ωB97M-V": 5.87, "PBE0-D3(BJ)": 5.81, "r²SCAN-D4": 5.99, "B2GP-PLYP-D3(BJ)": 5.98, "CCSD(T)": 5.97}, "agreement": "They agree on its sign, and span 0.18 eV (3% of ωB97M-V's).", "of_which_eV": {"zero-point": -0.17, "spin–orbit": 0.0}}, {"dissociative attachment": "e⁻ + SiF2(NH2)2 → SiF(NH2)2 + F⁻", "eV": {"ωB97M-V": 3.77, "PBE0-D3(BJ)": 3.58, "r²SCAN-D4": 3.6, "B2GP-PLYP-D3(BJ)": 3.66, "CCSD(T)": 3.78}, "agreement": "They agree on its sign, and span 0.20 eV (5% of ωB97M-V's).", "of_which_eV": {"zero-point": -0.12, "spin–orbit": 0.0}}, {"ion pair": "e⁻ + SiF2(NH2)2 → SiF(NH2)2⁺ + F⁻ + e⁻", "eV": {"ωB97M-V": 9.98, "PBE0-D3(BJ)": 9.99, "r²SCAN-D4": 10.05, "B2GP-PLYP-D3(BJ)": 9.95, "CCSD(T)": 10.1}, "agreement": "They agree on its sign, and span 0.15 eV (2% of ωB97M-V's).", "of_which_eV": {"zero-point": -0.06, "spin–orbit": 0.0}}]}, {"parts": [{"species": "SiF2(NH2)", "name": "amidodifluorosilicon", "spins": {"SiF2(NH2)": "doublet", "SiF2(NH2)⁺": "singlet", "SiF2(NH2)⁻": "singlet"}, "in_ωB97M-V_eV": {"adiabatic ionisation energy": 7.43, "adiabatic electron affinity": 1.82}}, {"species": "NH2", "name": "amino radical", "spins": {"NH2": "doublet", "NH2⁺": "triplet", "NH2⁻": "singlet"}, "in_ωB97M-V_eV": {"adiabatic ionisation energy": 11.11, "adiabatic electron affinity": 0.67}}], "thresholds": [{"bond dissociation energy at 0 K": "SiF2(NH2)2 → SiF2(NH2) + NH2", "eV": {"ωB97M-V": 5.1, "PBE0-D3(BJ)": 4.83, "r²SCAN-D4": 4.72, "B2GP-PLYP-D3(BJ)": 4.98, "CCSD(T)": 5.06}, "agreement": "They agree on its sign, and span 0.38 eV (7% of ωB97M-V's).", "of_which_eV": {"zero-point": -0.24, "spin–orbit": 0.0}}, {"dissociative ionisation": "e⁻ + SiF2(NH2)2 → SiF2(NH2)⁺ + NH2 + 2 e⁻", "eV": {"ωB97M-V": 12.53, "PBE0-D3(BJ)": 12.49, "r²SCAN-D4": 12.4, "B2GP-PLYP-D3(BJ)": 12.5, "CCSD(T)": 12.58}, "agreement": "They agree on its sign, and span 0.18 eV (1% of ωB97M-V's).", "of_which_eV": {"zero-point": -0.18, "spin–orbit": 0.0}, "dissociation_energy_of_SiF2(NH2)2⁺_into_these_in_ωB97M-V_eV": 2.8}, {"dissociative ionisation": "e⁻ + SiF2(NH2)2 → SiF2(NH2) + NH2⁺ + 2 e⁻", "eV": {"ωB97M-V": 16.21, "PBE0-D3(BJ)": 15.93, "r²SCAN-D4": 15.8, "B2GP-PLYP-D3(BJ)": 16.06, "CCSD(T)": 16.19}, "agreement": "They agree on its sign, and span 0.41 eV (3% of ωB97M-V's).", "of_which_eV": {"zero-point": -0.3, "spin–orbit": 0.0}, "dissociation_energy_of_SiF2(NH2)2⁺_into_these_in_ωB97M-V_eV": 6.47}, {"dissociative attachment": "e⁻ + SiF2(NH2)2 → SiF2(NH2)⁻ + NH2", "eV": {"ωB97M-V": 3.28, "PBE0-D3(BJ)": 3.26, "r²SCAN-D4": 3.26, "B2GP-PLYP-D3(BJ)": 3.36, "CCSD(T)": 3.35}, "agreement": "They agree on its sign, and span 0.10 eV (3% of ωB97M-V's).", "of_which_eV": {"zero-point": -0.28, "spin–orbit": 0.0}}, {"dissociative attachment": "e⁻ + SiF2(NH2)2 → SiF2(NH2) + NH2⁻", "eV": {"ωB97M-V": 4.43, "PBE0-D3(BJ)": 4.29, "r²SCAN-D4": 4.19, "B2GP-PLYP-D3(BJ)": 4.33, "CCSD(T)": 4.34}, "agreement": "They agree on its sign, and span 0.24 eV (5% of ωB97M-V's).", "of_which_eV": {"zero-point": -0.25, "spin–orbit": 0.0}}, {"ion pair": "e⁻ + SiF2(NH2)2 → SiF2(NH2)⁺ + NH2⁻ + e⁻", "eV": {"ωB97M-V": 11.86, "PBE0-D3(BJ)": 11.95, "r²SCAN-D4": 11.87, "B2GP-PLYP-D3(BJ)": 11.85, "CCSD(T)": 11.86}, "agreement": "They agree on its sign, and span 0.10 eV (1% of ωB97M-V's).", "of_which_eV": {"zero-point": -0.2, "spin–orbit": 0.0}}]}], "notes": ["In ωB97M-V the lowest dissociative ionisation here is e⁻ + SiF2(NH2)2 → SiF2(NH2)⁺ + NH2 + 2 e⁻, at 12.53 eV. It's the lowest in the other methods too.", "In ωB97M-V the lowest dissociative attachment here is e⁻ + SiF2(NH2)2 → SiF2(NH2)⁻ + NH2, at 3.28 eV. It's the lowest in the other methods too."]}, "structures": [{"species": "SiF2(NH2)2", "spin": "singlet", "starts_relaxed": {"by the learned potential": 32, "by DFT": 1}, "in_ωB97X-D3(BJ)": {"parts": [{"part": "Si", "count": 1, "Hirshfeld_charge_e": 0.55}, {"part": "F", "count": 2, "distances_Å": {"Si–F": 1.597}, "Hirshfeld_charge_e": -0.21}, {"part": "NH2", "count": 2, "distances_Å": {"Si–N": 1.688}, "Hirshfeld_charge_e": -0.06}], "angles_degrees": {"F–Si–F": [104], "F–Si–N": [105, 116], "N–Si–N": [111]}, "zero_point_energy_eV": 1.621, "atoms_Å": "Si 0.000 0.000 0.000; F 1.326 0.520 -0.724; F -0.768 -0.812 -1.141; N 0.546 -0.899 1.320; H 1.436 -1.370 1.305; H -0.092 -1.294 1.990; N -1.093 1.185 0.502; H -0.884 1.808 1.263; H -1.794 1.550 -0.121"}}, {"species": "SiF2(NH2)2⁺", "spin": "doublet", "⟨S²⟩_in_ωB97M-V": 0.76, "starts_relaxed": {"by the learned potential": 28, "by DFT": 2}, "in_ωB97X-D3(BJ)": {"parts": [{"part": "Si", "count": 1, "Hirshfeld_charge_e": 0.71, "Hirshfeld_spin": 0.02}, {"part": "F", "count": 2, "distances_Å": {"Si–F": 1.553}, "Hirshfeld_charge_e": -0.13, "Hirshfeld_spin": 0.0}, {"part": "NH2", "count": 2, "distances_Å": {"Si–N": 1.722}, "Hirshfeld_charge_e": 0.28, "Hirshfeld_spin": 0.49}], "angles_degrees": {"F–Si–F": [116], "F–Si–N": [111], "N–Si–N": [96]}, "zero_point_energy_eV": 1.6, "atoms_Å": "Si 0.000 0.000 0.000; F 1.500 -0.104 0.392; F -0.311 0.097 -1.519; N -0.906 -1.272 0.724; H -0.658 -1.694 1.615; H -1.821 -1.563 0.389; N -0.761 1.286 0.858; H -1.635 1.712 0.561; H -0.472 1.581 1.787"}}], "run_times": ["search over shapes, conformers and spins, with the learned potential OrbMol-v2, 2 runs (8 to 9 atoms): 21 to 22 s each on 4 vCPUs (AMD EPYC).", "ωB97X-D3(BJ) relaxations of a neutral species, with its vibrations, and its single points in four functionals and with spin–orbit coupling, and its ions at that structure, its Hartree–Fock orbitals and its dipole in small fields, in PySCF, 5 runs (1 to 9 atoms): 14 to 527 s each on 4 vCPUs (AMD EPYC, Intel Xeon).", "CCSD(T) in a quadruple-zeta basis, in PySCF, 9 runs (6 to 9 atoms): 33 to 639 s each on 8 vCPUs (AMD EPYC, Intel Xeon).", "search over the ions' shapes, conformers and spins, with the learned potential OrbMol-v2, 4 runs (3 to 9 atoms): 16 to 45 s each on 4 vCPUs (AMD EPYC, Intel Xeon).", "ωB97X-D3(BJ) relaxations of a cation, with its vibrations, and its single points in four functionals and with spin–orbit coupling, in PySCF, 5 runs (1 to 9 atoms): 10 to 484 s each on 4 vCPUs (AMD EPYC, Intel Xeon).", "ωB97X-D3(BJ) relaxations of an anion, in PySCF (9 atoms): 311 s on 4 vCPUs (AMD EPYC).", "ωB97X-D3(BJ) relaxations of an anion, with its vibrations, and its single points in four functionals and with spin–orbit coupling, in PySCF, 4 runs (1 to 8 atoms): 13 to 302 s each on 4 vCPUs (AMD EPYC).", "CCSD(T) in a quadruple-zeta basis, in PySCF, 6 runs (1 to 3 atoms): 7 to 10 s each on 4 vCPUs (AMD EPYC)."]}